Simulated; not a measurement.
{"formula": "Sc6Ni7Zn16", "space_group": "Fm-3m", "property": "optical response and colour of a metal", "method": {"name": "r²SCAN", "program": "dft", "known_error": "In our tests on 21 metals, its reflectance near 633 nm missed the measured one by 4 percentage points in the median, but by 19 to 28 in copper, TiN and AuAl₂, and in an earlier test by 38 in VN."}, "notes": ["The spectrum is that of independent particles, without local fields or spin–orbit coupling. The free electrons' damping isn't calculated, but taken as 0.1 eV. The transitions between bands are smeared by 0.1 eV, and their lifetimes, which would smooth peaks and dips, are left out.", "A reflectance is a flat surface's at normal incidence, and the colour is that of its mirror reflection in daylight. They and ε are means over polarisations. The film is free-standing and has that mean ε, and the sunlight is AM1.5G. The sphere is far smaller than the wavelength, and a value for a range is a mean over photon energy.", "The lowest plasmon is taken as the first energy at which ε₁ rises through zero with an ε₂ under 2, or under 5 if that zero is sharp. The strongest peak of energy loss can lie far higher. Over 8 eV ε₁ often grazes zero, so the plasmon can be many eV wide, and another zero could have counted. Its energy hasn't been tested against measurement."], "structure": {"cell": {"a": 11.902}, "sites": [["Sc", "24e", 0.2919, 0, 0], ["Ni", "4a", 0, 0, 0], ["Ni", "24d", 0, 0.25, 0.25], ["Zn", "32f", 0.1196, 0.1196, 0.1196], ["Zn", "32f", 0.3324, 0.3324, 0.3324]], "relaxed_in": "r²SCAN", "starting_structure": "a guess, made by putting other elements into another crystal's structure, and relaxing or resizing it with learned potentials"}, "values": {"unscreened_plasma_energy_of_free_electrons_eV": 2.86, "lowest_plasmon_eV": 13.49, "interband_onset_eV": null, "reflectance_percent": {"450 nm": 54, "550 nm": 56, "633 nm": 55, "650 nm": 56}, "permittivity_at_633_nm": {"ε1": -4.0, "ε2": 15}, "interband_ε2": {"0.5 eV": 123, "0.75 eV": 80, "1 eV": 49, "1.25 eV": 25, "1.5 eV": 15, "2 eV": 15, "3 eV": 9.7, "5 eV": 8.9}, "plasmonic_quality_−ε1/ε2_at_633_nm": 0.26, "colour_CIELAB": {"L*": 79, "a*": -1, "b*": 1, "C*": 2}, "sunlight_absorbed_by_an_opaque_piece_percent": 35, "daylight_through_a_10_nm_film_percent": 27, "absorption_of_a_small_sphere_in_water_um2_per_um3": {"400 to 700 nm": 21, "700 to 1350 nm": 5.3}, "mean_interband_ε2_from_800_to_2500_nm": 53}, "ground_state": {"method": "r²SCAN", "program": "dft", "energy_above_hull_meV_per_atom": 5, "magnetic_order": "none"}, "notes_on_the_results": {"notes": ["The mean ε₁ first rises through zero at 3.51 eV, but with an ε₂ of 8.6 that is too damped to count as a plasmon. The lowest zero that is sharp, or has little loss, is the plasmon at 13.49 eV.", "Up to 8 eV, the mean ε₂ of the transitions between bands has a local peak of 11 at 3.8 eV. It is already over 1 at 0.3 eV, the lowest energy that is looked at, so no onset is given. A clear window, in which it stays under 1 just above the plasmon, is looked for only where the plasmon lies under 5 eV.", "Between 0.5 and 5 eV, a small sphere of it in water absorbs with its most prominent peak at 3.22 eV, where its cross-section for each volume is 40 μm² per μm³ and ε is −1.7 + 8.3i. By 5 eV that cross-section has risen further, to 57. The sphere's plasmon needs ε₁ near −3.5 and a small ε₂."]}, "run_times": {"this_property": ["r²SCAN single point with independent-particle optics (29 atoms, 5×5×5 k-mesh, 387 bands, k·p interpolation between the k-points): 6.7 min on 4 vCPUs (Intel Xeon)."]}}